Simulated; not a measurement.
{"formula": "AgCoF6", "space_group": "P-1", "property": "refractive index and optical absorption", "method": {"name": "r²SCAN+U+rVV10 by independent particles, moved to HSE06's gap, without excitons, local fields, phonons or spin–orbit coupling", "program": "dft", "known_error": "We have no test on magnets, and in our tests on 54 other crystals with direct gaps over 1.2 eV, it missed the refractive index measured below the gap by 3% on average."}, "notes": ["The onsets share the error of HSE06's gap. In our tests on 44 magnetic insulators of 3d metals, HSE06 missed the measured gap, mostly an edge of absorption, by 0.7 eV on average, and was usually too wide.", "The remaining notes are on the crystal's structure and ground state.", "In our tests on five chlorides and bromides, the gap in r²SCAN with a U was up to 1.5 eV too narrow. We have tested no fluoride, whose gap may be several eV too narrow.", "r²SCAN+U+rVV10 can choose the wrong magnetic order, or give one to a crystal that really has none."], "caution": "Some of these results are doubtful; see the notes after them.", "values": {"refractive_index_at_long_wavelengths": 2.01, "electronic_permittivity": 4.02, "refractive_index_at_589_nm": 2.34, "refractive_index_at_589_nm_by_polarisation": {"at 55° from b": 1.85, "at 32° from c": 2.51, "at 36° from b": 2.59}, "birefringence_at_long_wavelengths": 0.462, "birefringence_at_589_nm": 0.735, "abbe_number": null, "onset_of_direct_absorption_at_1_per_μm_eV": 2.23, "onset_above_band_gap_eV": 0.0, "onset_of_direct_absorption_at_10_per_μm_eV": 2.38, "direct_absorption_at_589_nm_per_μm": 0, "efficiency_of_an_ideal_solar_cell_0.5_μm_thick_by_direct_absorption_percent": 17.7}, "structure": {"cell": {"a": 4.846, "b": 4.898, "c": 5.343, "alpha": 64.71, "beta": 89.09, "gamma": 63.6}, "sites": [["Ag", "1a", 0, 0, 0], ["Co", "1f", 0.5, 0, 0.5], ["F", "2i", 0.1056, 0.1456, 0.2536], ["F", "2i", 0.2424, 0.1749, 0.7477], ["F", "2i", 0.456, 0.4161, 0.2861]], "relaxed_in": "r²SCAN+U+rVV10 (U = 2.3 eV on Co)", "starting_structure": "a calculated one, made by putting other elements into a structure from the Materials Project or the Crystallography Open Database and relaxing it with the learned potential PET-OMat"}, "ground_state": {"method": "r²SCAN+U+rVV10", "program": "dft", "energy_above_hull_meV_per_atom": 14, "magnetic_order": "antiferromagnetic"}, "notes_on_the_results": {"notes": ["Every transition is moved up by 1.35 eV, which makes the least direct gap 2.23 eV, as in HSE06. That is also its band gap.", "The transition across r²SCAN+U+rVV10's least direct gap is weak: its Kane energy 2|p|²/m is 0.13 eV, as a mean over polarisations. No transition at that point up to 3.0 eV higher has a mean Kane energy of 1 eV.", "Some polarisation reaches 1 per μm at 2.23 eV, and at 2.39 eV all of them do, a spread of 0.16 eV. The first polarisation lies at 40° from c and the last nearly perpendicular to the ac plane, 85° apart.", "Up to 9 eV, the mean ε₂, smoothed, has peaks of 3.2 at 2.5 eV, 4.0 at 4.1 eV, 4.4 at 5.3 eV and 3.3 at 6.6 eV.", "The mean index rises by 0.0261 from 656 to 486 nm, for an Abbe number of 51.5, which doesn't count, since the crystal absorbs at or near those wavelengths.", "Sunlight (AM1.5G) offers 10.1 mA/cm² above the band gap of 2.23 eV, of which a film 500 nm thick on a mirror, with no reflection at its front, absorbs 10.0. With only the radiative loss of a perfect absorber with that gap, a film's efficiency would be 17.7%. That is as uncertain as the absorption near the edge.", "The shift exceeds the gap that it corrects, so the strength of the absorption near the edge is uncertain. Where that absorption is strong, the index is uncertain too, even at long wavelengths. In a magnet one shift for all transitions is crude, and those within an ion's own shell, which colour many such crystals, are missing."]}, "run_times": {"this_property": ["HSE06 single point with band energies (16 atoms, 40 k-points, bands at 7 k-points, spin-polarised): 51 s on 16 vCPUs (AMD EPYC).", "r²SCAN+U+rVV10 single point with independent-particle optics, 2 runs (16 atoms, 216 k-points, spin-polarised): 59 s (1 k-point for the optics, 31 empty bands) and 19 min (56 empty bands) on 16 vCPUs (AMD EPYC).", "Together these used 5.5 vCPU-hours."]}}